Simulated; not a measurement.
{"formula": "Li2CuI3", "space_group": "Cc", "property": "Bader charges", "method": {"name": "r²SCAN+rVV10, with Bader's analysis of the density", "program": "our DFT code", "known_error": "In our tests on over 100 crystals, our DFT code's and VASP's mean charges of an element differed by 0.01 e in the median, and by about 0.3 e at most, in perchlorates, where our DFT code's match a calculation with all the electrons."}, "notes": ["Sites are numbered by element in the order of the structure's list, and are given only where an element's atoms differ by 0.05 e or more.", "A Bader charge is not an oxidation state: in a salt it's usually smaller, and in an alloy it also counts how the atoms share the space.", "Our own script averages the atoms' charges, and gives any maximum of the density on a bond between two like atoms of a non-metal or metalloid to those atoms.", "The values leave out spin–orbit coupling.", "The remaining notes are on the crystal's structure and ground state.", "r²SCAN binds monovalent Cu in halides too weakly against divalent Cu and the metal, by 0.3 to 0.5 eV for each Cu atom in our tests against measurement. So it makes the real CuCl, CuBr and CuI unstable, and halides with less Cu too stable.", "r²SCAN+rVV10 puts Cu's and Ag's filled d levels too high, so such a compound's gap is typically 1 to 2 eV too narrow, and can close."], "values": {"mean_charges_e": {"Li": 0.89, "Cu": 0.39, "I": -0.72}, "charges_of_unlike_sites_e": {"I1": -0.76, "I2": -0.76, "I3": -0.64}, "mean_basin_volumes_Å3": {"Li": 4.1, "Cu": 17.0, "I": 51.7}}, "structure": {"cell": {"a": 7.605, "b": 13.235, "c": 7.581, "beta": 109.1}, "sites": [["Li", "4a", 0, 0.084, 0], ["Li", "4a", 0.0004, 0.2533, 0.5006], ["Cu", "4a", 0.0008, 0.4197, 0.0006], ["I", "4a", 0.3644, 0.4158, 0.119], ["I", "4a", 0.3795, 0.2428, 0.62], ["I", "4a", 0.3826, 0.0767, 0.1362]], "relaxed_in": "r²SCAN+rVV10", "starting_structure": "a calculated one from the Alexandria database"}, "ground_state": {"method": "r²SCAN+rVV10", "program": "our DFT code", "energy_above_hull_meV_per_atom": 24, "magnetic_order": "none"}, "run_times": {"this_property": ["Our DFT code, r²SCAN+rVV10 single point with Bader charges (12 atoms, 5×5×5 k-mesh): 31 s on 16 vCPUs (Intel Xeon)."]}}